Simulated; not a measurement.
{"formula": "Sc5Co6Al", "space_group": "Cmmm", "property": "altermagnetism and spin splitting", "method": {"name": "r²SCAN", "program": "dft", "known_error": "Its classing of a given order agreed with a second analysis for all 137 antiferromagnets in our tests, so it is as sure as the calculated order and structure."}, "notes": ["The remaining notes are on the crystal's structure and ground state.", "r²SCAN puts the magnetic metals Cr, Fe and Co too low in energy beside many of their compounds, so one that has been made can seem unstable, most of all where that element is among its competing phases.", "r²SCAN can give a metal moments that are too large, or that the real one lacks, and can choose the wrong order."], "values": {"is_altermagnet": false, "largest_spin_moment_within_a_sphere_μB": 1.14}, "structure": {"cell": {"a": 4.396, "b": 13.217, "c": 6.087}, "sites": [["Sc", "2a", 0, 0, 0], ["Sc", "4i", 0, 0.3328, 0], ["Sc", "4j", 0, 0.338, 0.5], ["Co", "4l", 0, 0.5, 0.256], ["Co", "8n", 0, 0.1635, 0.2562], ["Al", "2d", 0, 0, 0.5]], "relaxed_in": "r²SCAN", "starting_structure": "a calculated one from the Alexandria database"}, "ground_state": {"method": "r²SCAN", "program": "dft", "energy_above_hull_meV_per_atom": 27, "magnetic_order": "antiferromagnetic"}, "notes_on_the_results": {"notes": ["In the calculated order, spins are opposed in all of the Co2–Co2 pairs at 2.97 Å and in all of the Co1–Co1 pairs at 2.97 Å. An element's sites are numbered as they come in the structure. The real crystal's pattern can be another.", "It isn't an altermagnet, since an inversion takes one spin's atoms to the other's, which makes the two spins' bands the same at every k-point. None of the orders that were searched is one."]}}